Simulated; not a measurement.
{"material": "amorphous Ni₆₉Si₃₁", "family": "amorphous metals", "design": {"base": "Ni", "second": "Si", "second_percent": 31, "third": null, "third_percent": 0, "fourth": null, "fourth_percent": 0}, "nominal_atomic_percent": {"Ni": 69.0, "Si": 31.0}, "method": "One cell of this glass, which learned potentials quenched from the melt and DFT then relaxed. One cell's values scatter about the glass's. So fast a quench leaves more disorder than a real glass has, and the composition may really crystallise or unmix. VASP then calculated the cells in r²SCAN at one k-point, without spin. A cell counts as relaxed if no force is over 0.15 eV/Å. For the moduli, our DFT code relaxed the atoms of this cell further, to a tolerance of 0.01 eV/Å, in r²SCAN at one k-point, at VASP's volume and with spin treated as in VASP. No atom moved by more than 0.06 Å. Our DFT code then relaxed the atoms again under each of six strains, at ±1%. A cell gives no moduli if an atom then moves by over 0.15 Å. One k-point is coarse for a metal, so a finer mesh could move the moduli either way. The moduli are Voigt's averages, an upper bound. Neighbours are counted within the mean of their solid-angle shells, and their means are over the atoms. The mean bond length averages each kind of bond's median. The formation energy is from the elements' crystals and molecules, whose runs had their own cutoff and k-meshes, with no correction.", "check_against_measurements": {"summary": "Against measurements on amorphous metals, this method's mean error, and its root-mean-square error in a change, were: density 3% high and 9% (31 cases); Young's modulus 9% low and 17% (58 cases, and 2 with no value). Over amorphous materials of all sorts, they were 1% high and 2% for 50 bond lengths, and 1% high and 13% for 53 coordination numbers. No formation energy or thermal conductivity was compared. Magnetisations were compared almost only for alloys rich in Fe, Co and Ni. The spins start parallel, so a dilute alloy can keep a moment here and really be no ferromagnet, as Co₄₅Y₅₅ did, with 0.12 T. Moduli for which DFT relaxed the atoms under strain, as here, weren't compared with measurements. In those that were, a learned potential proposed how the atoms shift, which relaxes them less fully, and so gives stiffer values. So this record's method is probably further below measured moduli, on average, than that comparison shows.", "properties": {"density": {"bar": "missed, with an error in a change of 9%, against a bar of 5.5% and 80% for predicting no change", "least_change_taken_as_resolved": "10%"}, "Young's modulus": {"bar": "unchecked", "least_change_taken_as_resolved": "22%"}}}, "atoms_in_the_cell": {"Ni": 69, "Si": 31}, "density_g_per_cm3": 7.469, "youngs_modulus_gpa": 111.477, "mean_coordination": 11.96, "mean_bond_length_angstrom": 2.479, "formation_energy_ev_per_atom": -0.394, "bulk_modulus_gpa": 196.658, "shear_modulus_gpa": 39.657, "failures": [], "structure_from_the_learned_potential": {"cubic_cell_side_angstrom": 10.298, "positions_angstrom": {"Ni": [[9.124, 4.832, 2.26], [8.312, 9.364, 5.583], [1.195, 0.996, 0.759], [4.482, 0.569, 8.772], [3.001, 0.445, 2.423], [9.57, 0.26, 2.51], [3.7, 3.172, 8.418], [5.496, 1.051, 5.183], [1.163, 6.94, 7.565], [2.062, 7.157, 3.981], [4.555, 3.73, 0.911], [7.614, 9.703, 1.09], [3.605, 8.459, 2.555], [8.85, 7.457, 1.873], [8.192, 4.267, 8.358], [6.743, 6.456, 8.62], [3.047, 9.64, 0.145], [6.603, 0.16, 7.157], [6.551, 4.05, 2.255], [3.469, 1.423, 6.556], [8.928, 1.496, 4.82], [1.236, 8.877, 1.805], [2.639, 2.819, 2.197], [5.813, 8.885, 5.233], [0.231, 7.091, 10.163], [9.014, 7.021, 8.104], [3.495, 5.335, 5.182], [5.445, 6.646, 6.473], [0.244, 0.658, 8.684], [1.658, 4.363, 7.476], [5.786, 5.33, 4.367], [6.55, 6.778, 0.778], [5.897, 8.69, 9.129], [8.021, 4.504, 4.48], [0.596, 4.892, 0.721], [5.878, 2.534, 9.63], [8.298, 9.563, 8.637], [4.563, 5.838, 9.836], [1.88, 3.214, 5.43], [2.354, 9.803, 7.563], [9.905, 6.023, 4.167], [2.145, 3.218, 10.139], [4.59, 6.122, 2.211], [10.16, 8.394, 3.908], [2.218, 5.615, 9.362], [1.484, 4.666, 3.249], [5.225, 10.295, 1.073], [6.1, 8.163, 2.738], [0.835, 1.997, 3.53], [8.198, 3.237, 0.424], [8.628, 2.544, 2.732], [5.672, 4.415, 7.789], [3.207, 7.558, 6.232], [4.726, 3.316, 5.467], [10.253, 2.977, 9.396], [9.626, 5.134, 6.513], [4.99, 2.03, 2.767], [10.247, 9.061, 7.283], [7.545, 7.106, 4.826], [0.984, 0.76, 5.849], [3.301, 9.76, 4.94], [10.009, 2.742, 6.898], [9.874, 9.349, 0.224], [3.542, 7.816, 8.686], [8.584, 5.632, 0.043], [7.039, 0.597, 3.294], [7.388, 2.863, 6.387], [8.105, 1.856, 8.587], [2.56, 7.2, 0.758]], "Si": [[6.624, 0.447, 9.542], [3.664, 5.608, 7.611], [9.546, 7.38, 5.947], [0.255, 2.904, 1.538], [7.3, 6.085, 2.815], [2.795, 5.023, 1.228], [4.66, 7.984, 0.6], [9.034, 0.73, 6.901], [7.118, 8.13, 7.098], [1.754, 2.085, 7.845], [7.297, 5.308, 6.489], [4.519, 9.308, 7.07], [8.194, 7.856, 10.028], [1.251, 10.121, 3.668], [9.165, 1.131, 0.249], [1.366, 5.596, 5.547], [6.823, 1.786, 1.4], [1.383, 8.688, 5.677], [10.284, 5.189, 8.788], [4.955, 10.049, 3.397], [3.177, 1.764, 4.316], [8.091, 8.989, 3.372], [4.121, 4.132, 3.314], [6.49, 4.663, 10.073], [3.63, 1.615, 0.4], [1.363, 8.767, 9.265], [5.478, 2.159, 7.37], [6.725, 2.705, 4.207], [10.032, 3.591, 4.676], [0.675, 6.665, 2.191], [4.468, 7.261, 4.308]]}}, "structure_relaxed_by_dft": {"cubic_cell_side_angstrom": 10.304, "positions_angstrom": {"Ni": [[9.164, 4.792, 2.266], [8.326, 9.389, 5.595], [1.161, 1.023, 0.808], [4.48, 0.566, 8.771], [3.011, 0.441, 2.384], [9.588, 0.233, 2.531], [3.685, 3.118, 8.337], [5.528, 1.017, 5.192], [1.144, 6.964, 7.555], [2.042, 7.212, 4.048], [4.618, 3.628, 0.868], [7.609, 9.666, 1.077], [3.601, 8.436, 2.605], [8.879, 7.446, 1.935], [8.209, 4.252, 8.35], [6.774, 6.462, 8.629], [3.052, 9.594, 0.14], [6.625, 0.185, 7.188], [6.549, 4.07, 2.263], [3.429, 1.401, 6.506], [8.9, 1.568, 4.784], [1.26, 8.863, 1.828], [2.605, 2.834, 2.122], [5.84, 8.911, 5.224], [0.268, 7.1, 10.202], [9.033, 7.035, 8.135], [3.519, 5.314, 5.311], [5.474, 6.707, 6.506], [0.23, 0.676, 8.683], [1.675, 4.374, 7.483], [5.793, 5.312, 4.395], [6.6, 6.724, 0.809], [5.876, 8.71, 9.143], [8.049, 4.495, 4.514], [0.679, 4.915, 0.756], [5.934, 2.565, 9.467], [8.297, 9.55, 8.681], [4.581, 5.843, 9.867], [1.881, 3.19, 5.448], [2.344, 9.799, 7.555], [9.897, 6.058, 4.16], [2.173, 3.251, 10.064], [4.647, 6.101, 2.234], [10.148, 8.44, 3.953], [2.217, 5.693, 9.358], [1.525, 4.696, 3.299], [5.206, 0.035, 1.063], [6.098, 8.124, 2.766], [0.839, 1.981, 3.534], [8.171, 3.251, 0.39], [8.58, 2.449, 2.609], [5.635, 4.432, 7.767], [3.202, 7.558, 6.283], [4.726, 3.255, 5.347], [10.264, 3.006, 9.446], [9.613, 5.163, 6.509], [4.95, 2.099, 2.866], [10.235, 9.096, 7.293], [7.569, 7.125, 4.833], [0.91, 0.745, 5.84], [3.321, 9.713, 4.938], [9.994, 2.789, 6.882], [9.894, 9.365, 0.262], [3.545, 7.825, 8.723], [8.65, 5.597, 0.031], [6.99, 0.602, 3.193], [7.366, 2.87, 6.402], [8.163, 1.839, 8.617], [2.58, 7.149, 0.814]], "Si": [[6.636, 0.455, 9.572], [3.678, 5.636, 7.665], [9.543, 7.404, 5.969], [0.233, 2.939, 1.556], [7.334, 6.063, 2.852], [2.895, 4.988, 1.169], [4.705, 7.975, 0.649], [9.013, 0.761, 6.882], [7.12, 8.174, 7.118], [1.713, 2.085, 7.783], [7.278, 5.3, 6.497], [4.539, 9.304, 7.072], [8.228, 7.827, 10.079], [1.285, 10.12, 3.666], [9.152, 1.137, 0.287], [1.372, 5.586, 5.556], [6.662, 1.893, 1.34], [1.385, 8.705, 5.716], [0.021, 5.192, 8.782], [4.945, 10.059, 3.374], [3.126, 1.725, 4.287], [8.067, 9.016, 3.382], [4.026, 4.188, 3.323], [6.503, 4.671, 10.038], [3.531, 1.57, 0.34], [1.343, 8.79, 9.263], [5.429, 2.152, 7.281], [6.784, 2.671, 4.208], [10.074, 3.625, 4.629], [0.708, 6.669, 2.228], [4.478, 7.236, 4.353]]}}, "run_times": ["tight r²SCAN relaxation in our DFT code, 6 runs (100 atoms): 24 to 43 s each on 16 vCPUs (AMD EPYC, Intel Xeon).", "r²SCAN relaxations in our DFT code at a strain of each sign, 27 runs (100 atoms): 35 to 146 s each on 16 vCPUs (AMD EPYC, Intel Xeon)."]}